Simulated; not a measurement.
{"formula": "AgMnSnS4", "space_group": "Imma", "property": "phonon spectrum", "method": {"name": "harmonic phonons by finite displacements in r²SCAN", "program": "The DFT code for the forces and phonopy 4.13 for the interpolation, with our own scripts for the force constants and sums", "known_error": "In our tests of r²SCAN on magnetic insulators, mostly with a U, the highest optical frequency at Γ, without any longitudinal shift, was typically 1% from the measured one and at worst 35% (17 crystals), and the entropy, which lacks the spins' part, up to 22% too low (4)."}, "notes": ["The force constants are from frozen waves at 5 distinct wavevectors, on a superlattice that is at least 14 Å across.", "The sums over the modes are given whether or not the crystal survives to each temperature, and leave out anharmonicity, thermal expansion and the spins' part.", "An instability between the calculated wavevectors could be missed, as could a weak one to a uniform strain.", "The Debye temperature is that of a Debye spectrum with the same mean frequency, and can lie far from the usual one, which rests on the sound waves.", "The dispersion's lines are in the reciprocal axes of the conventional cell, and run from Γ up to the wave that doubles the primitive cell. A point with * is interpolated, which is least sure for the lowest branches, and can make a real mode imaginary. Without the LO–TO splitting, its longitudinal modes may be too low at ζ = 0, and any interpolated point is less sure.", "Wavevectors q are in the reciprocal axes of the conventional cell.", "The values leave out spin–orbit coupling.", "The remaining notes are on the crystal's structure and ground state.", "r²SCAN can choose the wrong magnetic order, or give one to a crystal that really has none."], "caution": "Some of these results are doubtful; see the notes after them.", "structure": {"cell": {"a": 7.153, "b": 7.399, "c": 11.099}, "sites": [["Ag", "4e", 0, 0.25, 0.6473], ["Mn", "4c", 0.25, 0.25, 0.25], ["Sn", "4a", 0, 0, 0], ["S", "8h", 0, 0.0335, 0.2354], ["S", "8i", 0.244, 0.25, 0.0084]], "relaxed_in": "r²SCAN", "starting_structure": "a calculated one from the Alexandria database"}, "values": {"has_imaginary_modes": false, "highest_frequency_cm-1": 361, "optical_frequencies_at_gamma_cm-1": [59, 67, 68, 72, 75, 76, 78, 80, 81, 101, 145, 146, 152, 170, 183, 184, 187, 190, 196, 201, 211, 212, 233, 237, 246, 259, 266, 266, 272, 290, 294, 301, 308, 315, 321, 334, 345, 354, 361], "frequencies_at_zone_boundary_cm-1": {"q = (1/2, 0, 1/2)": [36, 39, 59, 64, 64, 73, 74, 76, 84, 92, 92, 116, 118, 139, 147, 158, 159, 176, 177, 198, 200, 201, 205, 215, 224, 234, 245, 248, 253, 256, 278, 282, 286, 291, 308, 320, 324, 325, 329, 340, 350, 354], "q = (0, 1/2, 1/2)": [38, 41, 50, 56, 71, 75, 77, 83, 84, 91, 94, 113, 130, 136, 140, 154, 167, 176, 183, 194, 196, 198, 207, 228, 235, 235, 244, 247, 253, 255, 277, 284, 291, 295, 298, 301, 308, 311, 332, 349, 353, 355], "q = (0, 0, 1)": [46, 50, 55, 56, 80, 81, 81, 86, 86, 95, 98, 110, 111, 123, 149, 152, 170, 181, 189, 195, 199, 201, 206, 206, 218, 242, 242, 246, 249, 269, 280, 281, 286, 291, 296, 299, 316, 319, 338, 342, 349, 353], "q = (1/2, 1/2, 0)": [50, 50, 59, 59, 70, 70, 88, 88, 92, 92, 111, 111, 133, 133, 143, 143, 164, 164, 184, 184, 196, 196, 224, 224, 237, 237, 243, 243, 264, 264, 274, 274, 287, 287, 321, 321, 321, 321, 328, 328, 347, 347]}, "dispersion_cm-1": {"(ζ, 0, 0)": {"ζ = 0": [0, 0, 0, 59, 67, 68, 72, 75, 76, 78, 80, 81, 101, 145, 146, 152, 170, 183, 184, 187, 190, 196, 201, 211, 212, 233, 237, 246, 259, 266, 266, 272, 290, 294, 301, 308, 315, 321, 334, 345, 354, 361], "ζ = 1/2*": [38, 48, 59, 63, 68, 70, 74, 84, 84, 85, 94, 106, 118, 144, 149, 154, 159, 172, 187, 193, 200, 202, 205, 215, 224, 238, 242, 244, 248, 262, 279, 281, 285, 292, 309, 321, 321, 324, 332, 339, 351, 352], "ζ = 1": [46, 50, 55, 56, 80, 81, 81, 86, 86, 95, 98, 110, 111, 123, 149, 152, 170, 181, 189, 195, 199, 201, 206, 206, 218, 242, 242, 246, 249, 269, 280, 281, 286, 291, 296, 299, 316, 319, 338, 342, 349, 353]}, "(0, ζ, 0)": {"ζ = 0": [0, 0, 0, 59, 67, 68, 72, 75, 76, 78, 80, 81, 101, 145, 146, 152, 170, 183, 184, 187, 190, 196, 201, 211, 212, 233, 237, 246, 259, 266, 266, 272, 290, 294, 301, 308, 315, 321, 334, 345, 354, 361], "ζ = 1/2*": [41, 49, 52, 59, 74, 75, 77, 80, 84, 90, 100, 103, 123, 134, 152, 152, 166, 178, 184, 193, 196, 202, 207, 218, 233, 242, 242, 250, 251, 255, 283, 285, 287, 289, 302, 304, 306, 311, 332, 349, 353, 355], "ζ = 1": [46, 50, 55, 56, 80, 81, 81, 86, 86, 95, 98, 110, 111, 123, 149, 152, 170, 181, 189, 195, 199, 201, 206, 206, 218, 242, 242, 246, 249, 269, 280, 281, 286, 291, 296, 299, 316, 319, 338, 342, 349, 353]}, "(0, 0, ζ)": {"ζ = 0": [0, 0, 0, 59, 67, 68, 72, 75, 76, 78, 80, 81, 101, 145, 146, 152, 170, 183, 184, 187, 190, 196, 201, 211, 212, 233, 237, 246, 259, 266, 266, 272, 290, 294, 301, 308, 315, 321, 334, 345, 354, 361], "ζ = 1/2*": [32, 35, 57, 60, 63, 73, 74, 78, 81, 84, 86, 95, 109, 134, 152, 162, 164, 177, 189, 192, 200, 202, 204, 204, 207, 237, 241, 245, 256, 271, 272, 274, 286, 294, 297, 305, 316, 319, 336, 344, 351, 358], "ζ = 1": [46, 50, 55, 56, 80, 81, 81, 86, 86, 95, 98, 110, 111, 123, 149, 152, 170, 181, 189, 195, 199, 201, 206, 206, 218, 242, 242, 246, 249, 269, 280, 281, 286, 291, 296, 299, 316, 319, 338, 342, 349, 353]}}, "density_of_states": {"bin_width_cm-1": 20, "percent_of_modes": [0, 1, 7, 8, 9, 4, 3, 6, 4, 8, 5, 6, 6, 5, 7, 6, 6, 6, 0]}, "mean_frequency_cm-1": 195, "mean_frequency_by_element_cm-1": {"Ag": 83, "Mn": 178, "Sn": 132, "S": 244}, "debye_temperature_of_the_mean_frequency_K": 375, "widest_gap_cm-1": 0, "zero_point_energy_meV_per_atom": 36.3, "vibrational_free_energy_meV_per_atom": {"50 K": 36, "100 K": 32, "200 K": 14, "298 K": -14, "600 K": -141, "1000 K": -369}, "vibrational_entropy_J_per_K_mol_atoms": {"50 K": 3.8, "100 K": 10.7, "200 K": 22.9, "298 K": 31.6, "600 K": 48.2, "1000 K": 60.8}, "isochoric_heat_capacity_J_per_K_mol_atoms": {"50 K": 6.5, "100 K": 13.8, "200 K": 20.7, "298 K": 22.8, "600 K": 24.4, "1000 K": 24.7}, "isochoric_specific_heat_at_298_K_J_per_g_K": 0.39, "mean_on_site_force_constant_N_per_m": {"Ag": 59, "Mn": 127, "Sn": 164, "S": 123}, "rms_displacement_along_one_axis_at_298_K_Å": {"Ag": 0.13, "Mn": 0.103, "Sn": 0.097, "S": 0.098}, "rms_displacement_along_one_axis_at_0_K_Å": {"Ag": 0.048, "Mn": 0.048, "Sn": 0.039, "S": 0.051}, "rms_displacement_by_axis_at_298_K_Å": {"Ag": {"a": 0.148, "b": 0.121, "c": 0.118}, "Mn": {"a": 0.095, "b": 0.091, "c": 0.121}, "Sn": {"a": 0.103, "b": 0.085, "c": 0.104}, "S": {"a": 0.096, "b": 0.094, "c": 0.104}}}, "ground_state": {"method": "r²SCAN", "program": "dft", "energy_above_hull_meV_per_atom": 0, "magnetic_order": "antiferromagnetic"}, "notes_on_the_results": {"notes": ["With so small a gap the electrons are smeared by 0.15 eV, as a metal's are, which can put some of them across it.", "The band gap in r²SCAN is too small for Born charges, so the LO–TO splitting is left out near Γ, and the top of each band of modes may be too low. So may the highest frequency, and any gap between the bands may be too wide or not be real.", "The zone's boundary is listed only where a wave doubles the cell. The softest mode there has 41% of its kinetic energy on Ag, 31% on Sn and 20% on S. Ag moves furthest.", "The spectrum has no gap wider than 6 cm⁻¹.", "The forces are those of its calculated antiferromagnetic order at 0 K.", "The remaining notes are on the crystal's structure and ground state.", "Calculated moments can open a gap as narrow as this crystal's in one that is really a metal, as r²SCAN's do in TaSe₂, though a real gap may also be wider."]}, "run_times": {"this_property": ["r²SCAN single point, 65 runs (spin-polarised): from 18 s (14 atoms, 128 k-points) to 1.7 min (28 atoms, 64 k-points) on 16 vCPUs (AMD EPYC), summing to 62 min.", "phonopy, phonon spectrum and thermal properties from given force constants (14 atoms): 2 s on 4 vCPUs (AMD EPYC).", "phonopy, phonon density of states from given force constants (14 atoms): 3 s on 4 vCPUs (AMD EPYC).", "phonopy, phonon dispersion from given force constants (14 atoms): 2 s on 4 vCPUs (AMD EPYC).", "Together these used 16 vCPU-hours."]}}